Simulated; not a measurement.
{"material": "CuAu(101) on Li₃PO₄(110) (lithiophosphate structure)", "family": "metal films on oxides and halides", "design": {"metal": "CuAu(101)", "substrate": "Li3PO4(110)"}, "interface": "CuAu(101) on Li₃PO₄(110) (lithiophosphate structure)", "metal_structure": "L1₀", "model": "A clean film on a clean face, at 0 K. It is strained to a common cell with at least six of its atoms to a layer, and never to a smaller one or a multiple of that, even where the two lattices match, so it usually meets the face at many different sites. The work of adhesion is the work to part them, or twice the metal's surface energy if that is less. The contact angle follows from it by the Young–Dupré equation.", "method": "r²SCAN+rVV10 with PAW at 450 eV, in the DFT code. The learned potential PET-MAD searched for the face's reconstruction and the film's placing, and DFT relaxed the lowest that it found, with the ceramic's lower half held and the film's outer layers rigid. There is no dipole correction. Each material's crystal and surface energy, and an insulator's band edges, were calculated once beforehand, and aren't among this design's timed runs.", "check_against_measurements": {"summary": "The work of adhesion was compared with published wetting, mostly read at second hand (Harding 1970, Ogino 1973, Li 1992, Gladkikh 2015, and others). Nearly all is of liquid drops, whose works were divided by 0.78, the median ratio of the liquids' measured tensions to the calculated surface energies. On 46 pairs, changes were 0.73 J/m² off, against 0.84 for predicting none, but changes of substrate alone were no better than predicting none, and Fe, Co and Ni on silica came out about 1 J/m² too low. So the least change is supported only for a change of metal. A single contact angle, fitted to all pairs, does better, at 0.60. Pairs that reacted in the laboratory were left out, though some are allowed here, such as Ti on MgO. The angle was not scored, and the height and the barrier are unchecked. Three pairs that were found later, on Y₂O₃ and BaTiO₃, were missed by 0.4 to 0.6 J/m², and leave those figures nearly as they are. Only 16 of the listed crystals were compared, so the rest are unchecked, as are films of Sb, Bi and compounds.", "properties": {"work of adhesion": {"bar": "missed, with an error in a change of 0.73 J/m² where at most 0.45 was allowed, and 73% of signs right where 80% were needed", "least_change_taken_as_resolved": "0.8 J/m²"}}, "failed": {"a work of adhesion's change between two substrates": "an error in a change of 0.68 J/m², against a bar of 0.45 and 0.60 for predicting no change"}}, "warnings": ["The film is perfectly ordered, and none of its elements is let gather at a face. Its contact angle is only formal."], "work_of_adhesion_J_per_m2": 0.56, "work_to_part_J_per_m2": 0.56, "work_to_part_before_sides_relax_J_per_m2": 0.67, "work_to_part_by_PET_MAD_J_per_m2": 0.26, "given_back_as_sides_relax_J_per_m2": {"film": 0.07, "ceramic": 0.05}, "contact_angle_degrees": 127, "metal_surface_energy_J_per_m2": 1.41, "ceramic_surface_energy_mean_of_both_faces_J_per_m2": 0.68, "first_layer_above_highest_ceramic_atom_angstrom": 2.3, "first_layer_to_nearest_ceramic_atom": {"Au–Li": {"least_angstrom": 2.69, "mean_angstrom": 2.96, "film_atoms": 3, "film_atoms_near_the_least": 2, "near_means_within_angstrom": 0.35}, "Au–O": {"least_angstrom": 2.99, "mean_angstrom": 3.27, "film_atoms": 3, "film_atoms_near_the_least": 1, "near_means_within_angstrom": 0.35}, "Au–P": {"least_angstrom": 3.96, "mean_angstrom": 4.24, "film_atoms": 3, "film_atoms_near_the_least": 1, "near_means_within_angstrom": 0.35}, "Cu–Li": {"least_angstrom": 2.84, "mean_angstrom": 3.09, "film_atoms": 3, "film_atoms_near_the_least": 2, "near_means_within_angstrom": 0.35}, "Cu–O": {"least_angstrom": 2.11, "mean_angstrom": 2.95, "film_atoms": 3, "film_atoms_near_the_least": 1, "near_means_within_angstrom": 0.35}, "Cu–P": {"least_angstrom": 3.38, "mean_angstrom": 3.95, "film_atoms": 3, "film_atoms_near_the_least": 1, "near_means_within_angstrom": 0.35}}, "in_the_top_angstrom_of_a_cell_of_the_bare_face": "3 Li and 3 O", "area_angstrom2": 38.4, "film_principal_strains": [0.0612, -0.0654], "angle_as_laid_between_film_shortest_in_plane_bond_and_face_shortest_repeat_degrees": 28.9, "k_mesh": [5, 3, 1], "electron_barrier_with_HSE06_edges_eV": 4.91, "ceramic_HSE06_gap_on_its_mesh_eV": 8.09, "barrier_range_over_the_middle_atoms_eV": 0.26, "barrier_definition": "The bulk's HSE06 conduction edge, lined up on the electrostatic potential at the slab's middle atoms, less the slab's r²SCAN+rVV10 Fermi level. The range is the span of those atoms' line-ups. That span is between single sites of a thin, relaxed slab, and isn't the mean's error. In 173 test designs the innermost atoms alone moved the mean by at most about 0.25 eV.", "bulk_HSE06_and_r2SCAN_edges_seconds_on_16_CPUs": 37, "crystals": ["Li₃PO₄ is indexed in Pmn21, with a = 6.056 Å, b = 5.193 Å, c = 4.814 Å, as DFT relaxed it. It started from the Crystallography Open Database's entry 9012500, which PET-MAD relaxed first.", "CuAu is indexed in P4/mmm, with a = 2.845 Å, c = 3.533 Å, as DFT relaxed it. It started from the Crystallography Open Database's entry 9004223, which PET-MAD relaxed first."], "structure_relaxed_by_PET_MAD": {"cell_angstrom": [[0.0, 4.814, 0.0], [-7.978, 0.0, 0.0], [0.0, 0.0, 30.893]], "elements": ["Li", "O", "Li", "O", "Li", "O", "P", "O", "O", "P", "O", "Li", "O", "Li", "O", "Li", "Li", "O", "Li", "O", "Li", "O", "P", "O", "O", "P", "O", "Li", "O", "Li", "O", "Li", "Li", "O", "Li", "O", "Li", "O", "P", "O", "O", "P", "O", "Li", "O", "Li", "O", "Li", "Cu", "Cu", "Cu", "Au", "Au", "Au", "Cu", "Cu", "Cu", "Au", "Au", "Au", "Cu", "Cu", "Cu", "Au", "Au", "Au", "Cu", "Cu", "Cu", "Au", "Au", "Au"], "positions_angstrom": [[-0.429, 2.362, 5.5], [-0.697, 0.496, 5.542], [-6.888, 4.764, 5.764], [-6.638, 2.904, 5.896], [-3.347, 2.373, 6.387], [-3.081, 0.528, 6.429], [-1.663, 4.804, 6.629], [-1.699, 3.248, 6.589], [-6.134, 0.833, 7.226], [-6.155, 2.376, 7.259], [-4.726, 2.889, 7.559], [-4.468, 0.008, 7.633], [-1.143, 0.432, 8.03], [-1.027, 2.416, 8.252], [-7.118, 2.849, 8.376], [-7.283, 0.006, 8.583], [-3.927, 2.405, 9.32], [-4.097, 0.448, 9.508], [-2.206, 4.809, 9.596], [-2.061, 2.87, 9.834], [-6.733, 2.399, 10.225], [-6.485, 0.468, 10.342], [-5.052, 4.768, 10.616], [-5.071, 3.226, 10.638], [-1.56, 0.814, 11.184], [-1.576, 2.354, 11.211], [-0.143, 2.866, 11.486], [-7.878, 4.793, 11.579], [-4.566, 0.462, 11.998], [-4.412, 2.399, 12.232], [-2.528, 2.844, 12.327], [-2.696, 4.808, 12.519], [-7.314, 2.392, 13.234], [-7.48, 0.418, 13.402], [-5.584, -0.009, 13.561], [-5.469, 2.846, 13.842], [-2.129, 2.4, 14.204], [-1.886, 0.458, 14.28], [-0.446, 4.767, 14.537], [-0.46, 3.224, 14.595], [-4.88, 0.815, 15.205], [-4.915, 2.361, 15.206], [-3.514, 2.916, 15.442], [-3.209, 4.776, 15.578], [-7.894, 0.505, 15.871], [-7.754, 2.351, 16.109], [-5.893, 2.848, 16.331], [-6.144, 4.762, 16.305], [-8.515, 7.756, 18.782], [-11.065, 7.719, 18.64], [-13.762, 7.626, 18.46], [-9.796, 10.115, 18.553], [-12.44, 10.021, 18.633], [-15.122, 10.036, 18.749], [-8.498, 9.516, 20.94], [-11.115, 9.506, 20.891], [-13.763, 9.526, 20.928], [-9.804, 7.063, 20.953], [-12.461, 7.131, 20.849], [-15.1, 7.132, 20.908], [-8.467, 6.537, 23.177], [-11.126, 6.537, 23.177], [-13.786, 6.537, 23.177], [-9.797, 8.944, 23.177], [-12.456, 8.944, 23.177], [-15.116, 8.944, 23.177], [-8.467, 8.431, 25.393], [-11.126, 8.431, 25.393], [-13.786, 8.431, 25.393], [-9.797, 6.024, 25.393], [-12.456, 6.024, 25.393], [-15.116, 6.024, 25.393]]}, "structure_relaxed_by_DFT": {"cell_angstrom": [[0.0, 4.814, 0.0], [-7.978, 0.0, 0.0], [0.0, 0.0, 30.893]], "elements": ["Li", "O", "Li", "O", "Li", "O", "P", "O", "O", "P", "O", "Li", "O", "Li", "O", "Li", "Li", "O", "Li", "O", "Li", "O", "P", "O", "O", "P", "O", "Li", "O", "Li", "O", "Li", "Li", "O", "Li", "O", "Li", "O", "P", "O", "O", "P", "O", "Li", "O", "Li", "O", "Li", "Cu", "Cu", "Cu", "Au", "Au", "Au", "Cu", "Cu", "Cu", "Au", "Au", "Au", "Cu", "Cu", "Cu", "Au", "Au", "Au", "Cu", "Cu", "Cu", "Au", "Au", "Au"], "positions_angstrom": [[-0.429, 2.362, 5.5], [-0.697, 0.496, 5.542], [-6.888, 4.764, 5.764], [-6.638, 2.904, 5.896], [-3.347, 2.373, 6.387], [-3.081, 0.528, 6.429], [-1.663, 4.804, 6.629], [-1.699, 3.248, 6.589], [-6.134, 0.833, 7.226], [-6.155, 2.376, 7.259], [-4.726, 2.889, 7.559], [-4.468, 0.008, 7.633], [-1.143, 0.432, 8.03], [-1.027, 2.416, 8.252], [-7.118, 2.849, 8.376], [-7.283, 0.006, 8.583], [-3.927, 2.405, 9.32], [-4.097, 0.448, 9.508], [-2.206, 4.809, 9.596], [-2.061, 2.87, 9.834], [-6.733, 2.399, 10.225], [-6.485, 0.468, 10.342], [-5.052, 4.768, 10.616], [-5.071, 3.226, 10.638], [-1.56, 0.812, 11.186], [-1.575, 2.355, 11.21], [-0.141, 2.866, 11.485], [-7.875, 4.793, 11.576], [-4.564, 0.463, 11.998], [-4.408, 2.402, 12.236], [-2.523, 2.846, 12.33], [-2.694, 4.808, 12.525], [-7.295, 2.391, 13.234], [-7.464, 0.416, 13.391], [-5.565, -0.003, 13.576], [-5.442, 2.849, 13.859], [-2.122, 2.403, 14.21], [-1.869, 0.46, 14.28], [-0.428, 4.769, 14.531], [-0.445, 3.224, 14.591], [-4.852, 0.817, 15.225], [-4.893, 2.364, 15.227], [-3.491, 2.919, 15.474], [-3.171, 4.784, 15.626], [-7.868, 0.509, 15.856], [-7.745, 2.352, 16.107], [-5.882, 2.852, 16.34], [-6.126, 4.764, 16.313], [-8.517, 7.778, 18.772], [-11.078, 7.727, 18.611], [-13.769, 7.636, 18.45], [-9.803, 10.11, 18.595], [-12.451, 10.023, 18.641], [-15.124, 10.049, 18.752], [-8.505, 9.536, 20.911], [-11.12, 9.522, 20.873], [-13.766, 9.566, 20.918], [-9.813, 7.081, 20.914], [-12.467, 7.158, 20.813], [-15.107, 7.161, 20.87], [-8.472, 6.531, 23.112], [-11.132, 6.531, 23.112], [-13.791, 6.531, 23.112], [-9.802, 8.938, 23.112], [-12.461, 8.938, 23.112], [-15.121, 8.938, 23.112], [-8.472, 8.425, 25.328], [-11.132, 8.425, 25.328], [-13.791, 8.425, 25.328], [-9.802, 6.018, 25.328], [-12.461, 6.018, 25.328], [-15.121, 6.018, 25.328]]}, "run_times": ["search of a film's placings with PET-MAD (72 atoms): 62 s on 16 vCPUs (AMD EPYC).", "r²SCAN+rVV10 relaxation of a slab, 5 runs (24 to 72 atoms): 24 to 121 s each on 16 vCPUs (AMD EPYC).", "r²SCAN+rVV10 levels of a slab (72 atoms): 60 s on 16 vCPUs (AMD EPYC)."]}